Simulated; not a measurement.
{"material": "amorphous SiO₂/largely crystalline HfO₂ with an oxide layer of 75% Ac and 25% Sr", "family": "dipole layers between amorphous silica and largely crystalline hafnia", "design": {"dopant": "Ac", "codopant": "Sr", "share": 25}, "added_cations_1e14_per_cm2": {"Ac": 5.44, "Sr": 1.81}, "method": "Learned potentials made this structure. NEP89 quenched the two films, and PET-MAD relaxed them, and then, with every mass set to 25 u, melted the middle of the stack at 5000 K, held it at 3200 K for 4.5 ps, cooled it to 1400 K in 9 ps and then to 100 K, and relaxed it. r²SCAN at 500 eV (PAW, Γ point, dipole correction) then relaxed it for up to 12 steps, towards 0.12 eV/Å. Atoms tagged 0 stayed where the potentials put them, and those tagged 2 moved as one body. The undoped stacks' and crystalline oxides' values were calculated beforehand in the DFT code, with the same PAW files. A threshold shift is the vacuum step of a blank, which is the same stack with a layer of HfO₂, less this stack's.", "check_against_measurements": "This method missed its check: for six elements, differences between mean shifts were 0.32 V off, where 0.25 was allowed and predicting no change gives 0.44. That supports a large change's direction, and not its size. The other quantities are unchecked. No measured shift was compared for Ac. Measured with Sr alone, in other stacks: the most negative of five caps of unknown dose (Kirsch et al., Applied Physics Letters, 2008), whose shifts were 0.25 to 0.6 V in size (Sivasubramani et al., VLSI Symposium 2007).", "limits": "There is no silicon channel, gate metal or fixed charge, and the layer was put at the interface by hand. The potentials have no explicit long-range electrostatics. PET-MAD's energies favour large dipoles more than r²SCAN's do, so it probably exaggerates differences between layers. The slab's free faces can set its gap. The melt's height is fixed by an assumed volume for each oxide, which the added thickness mostly repeats.", "note": "This is one small glass. Its step scatters from glass to glass by 0.6 to 1.2 V, depending on the layer, so only the mean of many is a prediction. A state's shares are as the DFT code divides it among the atoms, and another division would give other shares.", "zero_of_the_shifts": "The blank only adds HfO₂ to HfO₂, which should shift nothing, yet its vacuum step lies 0.26 ± 0.05 V from that of the stack with no layer, for an unknown cause. So the zero of these shifts is unsure by about that much, and those from the blank were mostly more negative than the measured ones.", "threshold_shift_of_all_cells_V": {"mean": -0.721, "standard_error": 0.079, "cells": 128, "mean_from_the_stack_with_no_layer": -0.456}, "r2SCAN": {"vacuum_step_hafnia_less_silica_eV": -1.401, "slab_gap_eV": 3.742, "highest_filled_state_shares": {"Si": 0.04, "O": 0.95, "Hf": 0.0, "Ac": 0.0, "Sr": 0.01}, "lowest_empty_state_shares": {"Si": 0.01, "O": 0.52, "Hf": 0.05, "Ac": 0.42, "Sr": 0.0}, "threshold_shift_V": 0.55, "largest_force_left_eV_per_angstrom": 0.102, "dopants": {"Ac": {"effective_coordination_number": 5.28, "oxygen_bond_angstrom": 2.514, "share_of_its_oxygens_on_Si": 0.33, "share_of_its_oxygens_on_Hf": 0.74}, "Sr": {"effective_coordination_number": 4.76, "oxygen_bond_angstrom": 2.502, "share_of_its_oxygens_on_Si": 0.92, "share_of_its_oxygens_on_Hf": 0.08}}, "Si_O_Si_bridges": 41, "oxygens_on_one_Si": 14, "O_O_bonds": 0}, "structure_from_the_learned_potentials": {"cell_angstrom": [10.5, 10.5, 30.0], "elements": "Si O Si O O O O O O Si O O O O Si Si O Si O Si O O O O Si O Si Si O O Si O O Si Si Si O O O Si O Si O O O Si Si Si Si O O O O O O O O O O O Si Si O O Si O O Si O O O O O O O Hf Hf O O Hf O O O Hf O O Hf O Hf O O Hf O Hf O O Hf Hf O O Hf O O Hf O O O O Hf Hf Hf O O O O O Hf O Hf O O O O O O O O Hf Hf O O O Hf Hf Hf O O O O O O Hf Hf O Ac O O O O Sr O O Ac Ac Ac O Sr O O O Ac O Ac", "tags": "0001010000110101000111100111100111110110010100100001100100011101111000111121211111212121212121111122121121212222111221222221121112212212122212221111111111111111111", "positions_angstrom": [[9.522, 5.212, 6.597], [1.116, 10.161, 7.807], [8.882, 2.516, 6.59], [9.809, 9.465, 10.096], [2.77, 6.05, 5.764], [8.135, 3.025, 12.352], [8.828, 3.955, 5.813], [6.67, 3.954, 9.163], [2.35, 8.626, 5.882], [1.227, 9.735, 6.218], [1.971, 10.063, 12.184], [7.301, 5.66, 11.981], [7.623, 1.512, 6.323], [4.308, 8.042, 10.448], [9.323, 7.994, 6.537], [3.404, 4.389, 9.315], [2.025, 3.406, 5.502], [4.542, 7.228, 9.048], [2.175, 1.933, 7.553], [2.264, 3.289, 11.877], [8.447, 1.05, 10.715], [0.146, 1.271, 9.31], [3.245, 1.997, 11.946], [5.944, 7.46, 8.229], [6.15, 8.318, 6.849], [4.562, 10.263, 11.681], [8.516, 8.498, 16.361], [9.834, 7.868, 9.698], [2.759, 0.594, 9.823], [8.635, 5.38, 7.964], [1.447, 2.0, 6.095], [6.446, 8.256, 11.928], [6.096, 2.152, 11.048], [7.758, 7.278, 11.849], [8.483, 4.564, 11.835], [3.054, 0.436, 11.453], [1.71, 0.561, 5.375], [4.259, 3.07, 9.517], [4.125, 8.066, 13.155], [3.375, 7.465, 6.333], [9.518, 6.581, 5.754], [7.413, 1.631, 11.792], [7.717, 8.217, 6.429], [4.263, 5.728, 9.667], [3.365, 7.484, 7.958], [2.111, 4.739, 6.478], [3.299, 7.826, 14.605], [8.258, 4.146, 8.94], [6.875, 0.624, 7.489], [3.033, 4.495, 7.774], [9.944, 7.774, 8.043], [7.192, 0.758, 13.095], [9.645, 4.835, 12.916], [5.924, 9.937, 6.941], [8.842, 2.826, 8.188], [8.384, 7.375, 10.346], [4.935, 7.755, 5.878], [0.576, 4.932, 6.977], [10.242, 9.147, 5.848], [0.522, 7.194, 10.478], [9.276, 0.359, 9.494], [5.779, 2.662, 9.56], [5.98, 1.523, 8.481], [8.735, 7.539, 13.091], [4.906, 8.7, 11.85], [9.008, 4.378, 10.335], [7.564, 9.603, 15.671], [1.67, 0.915, 8.705], [10.326, 1.927, 6.218], [8.086, 10.448, 8.334], [2.244, 4.188, 10.452], [0.792, 2.697, 12.158], [6.699, 1.49, 18.715], [8.725, 8.999, 20.404], [1.485, 4.8, 24.621], [3.152, 7.792, 20.326], [8.49, 6.246, 23.091], [0.628, 3.661, 14.978], [3.666, 9.075, 18.935], [10.254, 7.68, 20.512], [3.19, 1.467, 18.368], [10.133, 0.953, 19.004], [6.733, 2.41, 22.615], [10.118, 2.217, 20.538], [1.478, 2.357, 24.558], [7.238, 6.57, 18.935], [3.234, 3.653, 24.197], [1.451, 1.38, 20.98], [6.735, 3.66, 24.201], [8.297, 3.078, 15.127], [4.988, 10.051, 24.617], [1.673, 5.102, 19.107], [10.232, 7.652, 22.6], [3.185, 2.071, 20.249], [0.157, 3.693, 19.303], [1.846, 4.509, 17.218], [8.29, 0.017, 18.909], [7.001, 3.055, 17.103], [6.738, 10.38, 22.804], [8.491, 10.058, 24.615], [6.771, 2.537, 20.456], [3.238, 5.124, 22.805], [3.037, 3.971, 19.961], [6.954, 7.846, 20.416], [10.234, 10.379, 22.794], [8.733, 4.271, 17.392], [3.233, 2.403, 22.61], [2.881, 6.682, 18.59], [4.988, 0.994, 23.095], [10.238, 8.906, 24.183], [1.486, 0.991, 23.083], [10.227, 2.406, 22.604], [1.793, 7.447, 14.16], [6.548, 9.276, 19.022], [8.545, 6.429, 20.999], [8.486, 2.364, 24.567], [4.988, 6.242, 23.094], [9.786, 0.95, 14.372], [3.239, 8.905, 24.188], [6.748, 7.658, 22.609], [3.242, 7.651, 22.605], [3.24, 10.376, 22.797], [4.982, 4.803, 24.625], [5.532, 4.332, 16.509], [3.984, 6.498, 15.326], [1.487, 7.61, 24.553], [5.013, 1.508, 20.912], [10.006, 2.795, 13.628], [8.58, 5.076, 19.278], [8.498, 7.614, 24.566], [6.737, 5.13, 22.812], [8.3, 1.132, 20.851], [8.486, 0.998, 23.089], [1.487, 6.237, 23.087], [7.758, 0.99, 15.028], [4.981, 2.36, 24.571], [8.53, 3.639, 20.702], [4.993, 7.61, 24.564], [8.487, 4.808, 24.622], [10.237, 5.124, 22.801], [5.021, 7.062, 20.713], [6.743, 8.908, 24.193], [10.233, 3.654, 24.193], [1.489, 10.051, 24.608], [1.411, 8.52, 17.444], [8.463, 1.294, 17.049], [1.243, 8.767, 19.816], [3.36, 8.963, 15.806], [7.606, 7.132, 16.336], [2.287, 6.605, 11.737], [9.157, 9.071, 17.754], [2.762, 4.39, 12.956], [4.876, 0.036, 17.528], [9.249, 5.83, 15.051], [0.048, 2.493, 17.06], [9.945, 8.092, 15.637], [0.025, 9.254, 13.164], [6.028, 1.628, 15.951], [1.544, 6.411, 20.942], [6.653, 4.001, 19.029], [5.4, 6.446, 17.45], [10.306, 6.37, 18.899], [3.211, 4.238, 15.278]]}, "structure_after_r2SCAN": {"cell_angstrom": [10.5, 10.5, 30.0], "elements": "Si O Si O O O O O O Si O O O O Si Si O Si O Si O O O O Si O Si Si O O Si O O Si Si Si O O O Si O Si O O O Si Si Si Si O O O O O O O O O O O Si Si O O Si O O Si O O O O O O O Hf Hf O O Hf O O O Hf O O Hf O Hf O O Hf O Hf O O Hf Hf O O Hf O O Hf O O O O Hf Hf Hf O O O O O Hf O Hf O O O O O O O O Hf Hf O O O Hf Hf Hf O O O O O O Hf Hf O Ac O O O O Sr O O Ac Ac Ac O Sr O O O Ac O Ac", "tags": "0001010000110101000111100111100111110110010100100001100100011101111000111121211111212121212121111122121121212222111221222221121112212212122212221111111111111111111", "positions_angstrom": [[9.522, 5.212, 6.597], [1.116, 10.161, 7.807], [8.882, 2.516, 6.59], [9.801, 9.5, 10.1], [2.77, 6.05, 5.764], [8.152, 3.128, 12.356], [8.828, 3.955, 5.813], [6.67, 3.954, 9.163], [2.35, 8.626, 5.882], [1.227, 9.735, 6.218], [2.038, 10.138, 12.177], [7.338, 5.762, 11.977], [7.623, 1.512, 6.323], [4.31, 8.093, 10.397], [9.323, 7.994, 6.537], [3.424, 4.402, 9.303], [2.025, 3.406, 5.502], [4.542, 7.228, 9.048], [2.175, 1.933, 7.553], [2.319, 3.363, 11.831], [8.48, 1.106, 10.721], [0.151, 1.28, 9.301], [3.295, 2.066, 11.894], [5.944, 7.46, 8.229], [6.15, 8.318, 6.849], [4.615, 10.336, 11.604], [8.684, 8.901, 16.308], [9.826, 7.897, 9.682], [2.779, 0.612, 9.799], [8.635, 5.38, 7.964], [1.447, 2.0, 6.095], [6.449, 8.315, 11.897], [6.125, 2.187, 11.053], [7.776, 7.365, 11.8], [8.51, 4.657, 11.836], [3.108, 0.507, 11.424], [1.71, 0.561, 5.375], [4.271, 3.081, 9.5], [4.051, 8.149, 13.027], [3.375, 7.465, 6.333], [9.518, 6.581, 5.754], [7.457, 1.717, 11.81], [7.717, 8.217, 6.429], [4.292, 5.735, 9.661], [3.365, 7.484, 7.958], [2.111, 4.739, 6.478], [3.282, 7.96, 14.513], [8.258, 4.146, 8.94], [6.875, 0.624, 7.489], [3.033, 4.495, 7.774], [9.944, 7.774, 8.043], [7.246, 0.827, 13.098], [9.723, 4.985, 12.844], [5.924, 9.937, 6.941], [8.842, 2.826, 8.188], [8.357, 7.428, 10.276], [4.935, 7.755, 5.878], [0.576, 4.932, 6.977], [10.242, 9.147, 5.848], [0.516, 7.232, 10.454], [9.267, 0.394, 9.488], [5.786, 2.664, 9.565], [5.98, 1.523, 8.481], [8.836, 7.722, 12.949], [4.912, 8.768, 11.786], [9.001, 4.416, 10.327], [7.528, 9.932, 15.795], [1.67, 0.915, 8.705], [10.326, 1.927, 6.218], [8.086, 10.448, 8.334], [2.243, 4.232, 10.393], [0.837, 2.79, 12.054], [6.944, 2.166, 18.51], [8.875, 9.661, 20.314], [1.647, 5.563, 24.429], [3.305, 8.458, 20.151], [8.653, 7.008, 22.899], [0.996, 3.715, 14.818], [3.809, 9.847, 18.914], [10.399, 8.332, 20.311], [3.316, 2.228, 18.106], [10.329, 1.537, 18.914], [6.896, 3.173, 22.423], [10.296, 2.877, 20.374], [1.641, 3.12, 24.366], [7.383, 7.278, 18.758], [3.396, 4.416, 24.005], [1.654, 2.114, 20.807], [6.897, 4.422, 24.01], [8.567, 3.361, 15.081], [5.15, 10.814, 24.426], [1.851, 5.783, 18.862], [10.394, 8.415, 22.408], [3.349, 2.816, 20.0], [0.476, 4.292, 19.191], [1.904, 5.174, 16.979], [8.498, 0.61, 18.768], [7.273, 3.565, 16.843], [6.9, 11.142, 22.612], [8.653, 10.82, 24.423], [6.947, 3.252, 20.222], [3.4, 5.886, 22.614], [3.313, 4.717, 19.68], [7.096, 8.521, 20.253], [10.397, 11.142, 22.602], [8.996, 4.754, 17.262], [3.395, 3.165, 22.418], [3.056, 7.384, 18.404], [5.151, 1.757, 22.903], [10.4, 9.669, 23.992], [1.648, 1.754, 22.891], [10.389, 3.169, 22.412], [1.784, 7.392, 14.148], [6.699, 9.994, 18.95], [8.701, 7.09, 20.809], [8.649, 3.127, 24.375], [5.151, 7.005, 22.902], [9.826, 1.15, 14.164], [3.402, 9.668, 23.996], [6.911, 8.421, 22.417], [3.404, 8.414, 22.413], [3.402, 11.138, 22.605], [5.144, 5.566, 24.434], [5.788, 4.741, 16.256], [4.123, 6.746, 15.216], [1.65, 8.372, 24.361], [5.167, 2.26, 20.676], [10.151, 3.023, 13.603], [8.714, 5.77, 19.022], [8.66, 8.377, 24.374], [6.9, 5.893, 22.62], [8.446, 1.841, 20.692], [8.648, 1.761, 22.897], [1.65, 7.0, 22.895], [7.915, 1.244, 14.994], [5.143, 3.123, 24.379], [8.716, 4.33, 20.433], [5.156, 8.373, 24.372], [8.65, 5.571, 24.43], [10.399, 5.887, 22.609], [5.179, 7.712, 20.603], [6.906, 9.67, 24.002], [10.396, 4.417, 24.001], [1.651, 10.814, 24.416], [1.483, 9.161, 17.262], [8.722, 1.613, 16.912], [1.378, 9.423, 19.651], [3.306, 9.211, 15.567], [8.037, 7.413, 16.216], [2.307, 6.659, 11.689], [9.312, 9.493, 17.713], [2.884, 4.486, 12.845], [5.082, 0.627, 17.456], [9.88, 6.386, 14.861], [0.296, 3.039, 17.004], [10.092, 8.79, 15.442], [-0.119, 9.66, 12.829], [6.237, 2.088, 15.785], [1.679, 7.083, 20.766], [6.809, 4.71, 18.775], [5.59, 6.83, 17.263], [10.488, 7.001, 18.684], [3.466, 4.444, 15.184]]}, "run_times": ["melt and quench of 2 cells with the learned potential PET-MAD, 64 runs (163 atoms): 2,123 to 6,211 s each on 4 vCPUs (AMD EPYC, Intel Xeon).", "r²SCAN relaxation, 128 runs (163 atoms): 343 to 2,501 s each on 16 vCPUs (AMD EPYC, Intel Xeon).", "HSE06 single point, 4 runs (163 atoms): 776 to 2,224 s each on 16 vCPUs (AMD EPYC, Intel Xeon)."]}